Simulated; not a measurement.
{"formula": "Cs2UO2Cl4", "space_group": "C2/m", "property": "electric field gradients and quadrupole couplings", "method": {"name": "r²SCAN+rVV10", "program": "dft", "known_error": "In our tests on 74 crystals, 83 quadrupole couplings of various elements lay typically 10% from the measured ones, and within 25% four times in five, though small ones can be far off."}, "notes": ["The gradients are for atoms at rest. Vzz is the tensor's principal value of largest size. A coupling is the size of eQVzz/h, for the isotope's tabulated quadrupole moment Q (Stone, IAEA, INDC(NDS)-0833, 2021). The gradients are calculated with harder PAW data than usual, which can change the gradients at elements other than U by about a tenth.", "Spin–orbit coupling is left out, which can move the gradients at and beside U. In our tests it moved some heavy elements' by next to nothing, and Bi's in Bi₂Se₃ by over half.", "The remaining notes are on the crystal's structure and ground state.", "Where empty 5f levels set the gap, that in r²SCAN+rVV10 can be far narrower than a hybrid functional's, and we haven't tested it against measurement.", "With spin–orbit coupling a gap in r²SCAN+rVV10 is usually too narrow, so it needn't be nearer the real one than the gap without."], "caution": "Some of these results are doubtful; see the notes after them.", "structure": {"cell": {"a": 11.818, "b": 7.581, "c": 5.805, "beta": 101.41}, "sites": [["Cs", "4i", 0.3331, 0, 0.6756], ["U", "2a", 0, 0, 0], ["O", "4i", 0.1206, 0, 0.2394], ["Cl", "8j", 0.1009, 0.2543, 0.7945]], "relaxed_in": "r²SCAN+rVV10", "starting_structure": "a measured one from the Crystallography Open Database"}, "values": {"sites": {"Cs": {"Vzz_1e21_V_per_m2": 4.13, "asymmetry": 0.33, "isotope": "133Cs", "quadrupole_coupling_size_MHz": 0.342, "highest_NQR_line_MHz": 0.072}, "U": {"Vzz_1e21_V_per_m2": 71.7, "asymmetry": 0.11, "Vzz_axis": "towards a neighbouring O"}, "O": {"Vzz_1e21_V_per_m2": 0.45, "asymmetry": 1.0, "isotope": "17O", "quadrupole_coupling_size_MHz": 0.279, "highest_NQR_line_MHz": 0.074}, "Cl": {"Vzz_1e21_V_per_m2": -5.74, "asymmetry": 0.79, "isotope": "35Cl", "quadrupole_coupling_size_MHz": 11.3, "highest_NQR_line_MHz": 6.23}}}, "ground_state": {"method": "r²SCAN+rVV10", "program": "dft", "energy_above_hull_meV_per_atom": 0, "magnetic_order": "none"}, "notes_on_the_results": {"notes": ["Where the asymmetry is near 1, Vzz's sign and axis say little."]}, "run_times": {"this_property": ["r²SCAN+rVV10 single point with electric field gradients (9 atoms, 180 k-points, 800 eV cutoff): 29 s on 16 vCPUs (AMD EPYC)."]}}